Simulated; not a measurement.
{"formula": "Eu2GeSe4", "space_group": "P2_1", "property": "refractive index and optical absorption", "method": {"name": "r²SCAN+rVV10 by independent particles, moved to HSE06's gap, without excitons, local fields, phonons or spin–orbit coupling", "program": "dft"}, "notes": ["The remaining notes are on the crystal's structure and ground state.", "A real form can lie above another if it is made at high pressure or temperature. DFT can also misrank two forms, as r²SCAN puts rutile above anatase, and hcp Co above bcc.", "r²SCAN can make the volume of a compound of divalent Eu 5% too small.", "r²SCAN puts europium's filled 4f states too high, so the real gap may be much wider than r²SCAN's.", "r²SCAN+rVV10 can choose the wrong magnetic order, or give one to a crystal that really has none."], "caution": "Some of these results are doubtful; see the notes after them.", "values": {"refractive_index_at_589_nm": null, "onset_of_direct_absorption_at_1_per_μm_eV": null}, "structure": {"cell": {"a": 6.881, "b": 7.07, "c": 8.227, "beta": 107.81}, "sites": [["Eu", "2a", 0.2247, 0, 0.0562], ["Eu", "2a", 0.2501, 0.9863, 0.5626], ["Ge", "2a", 0.2338, 0.5304, 0.8065], ["Se", "2a", 0.0206, 0.2693, 0.2623], ["Se", "2a", 0.0231, 0.259, 0.7508], ["Se", "2a", 0.4217, 0.5848, 0.0953], ["Se", "2a", 0.4254, 0.5686, 0.6135]], "relaxed_in": "r²SCAN+rVV10", "starting_structure": "a measured one from the Crystallography Open Database"}, "ground_state": {"method": "r²SCAN+rVV10", "program": "dft", "energy_above_hull_meV_per_atom": 23, "magnetic_order": "ferromagnetic"}, "notes_on_the_results": {"notes": ["The unshifted direct gap is under 0.15 eV. The dipoles grow as one over that gap, and a shift doesn't shrink them, so the absorption near the edge can be far too high. So none of the figures in these notes is given as a value.", "Optical spectrum by independent particles, in the DFT code with r²SCAN+rVV10, without excitons, local fields, phonons or spin–orbit coupling. Every transition is moved up by 1.51 eV, which makes the least direct gap 1.63 eV, as in HSE06. The band gap in HSE06 is 1.59 eV, and without phonons nothing is absorbed between the two.", "The transition across r²SCAN+rVV10's least direct gap, at Γ, is forbidden or nearly so: its Kane energy 2|p|²/m is under 0.01 eV. The first one at that point whose mean Kane energy is 1 eV or more lies 1.98 eV higher.", "Averaged over polarisations, absorption reaches 1 per μm (10⁴ cm⁻¹) at 1.67 eV, which is 0.08 eV above the band gap of 1.59 eV, and 10 per μm at 1.82 eV. At 589 nm (2.10 eV) it is 31 per μm.", "The polarisations' onsets lie close together: their spread, from where one reaches 1 per μm to where all do, is 0.03 eV.", "Up to 9 eV, the mean ε₂ has peaks of 8.2 at 2.1 eV, 4.6 at 4.9 eV and 11 at 7.4 eV.", "With the ions held, the mean permittivity is 7.30 in the static limit, for a long-wave index of 2.70 and a birefringence of 0.178. At 589 nm the mean refractive index is 2.92 (2.94 at 24° from c, 2.72 along b and 3.13 at 42° from a), with a birefringence of 0.409. That photon's energy lies above the direct gap, so the index there is the real part of a complex one, and can change fast with the wavelength. The mean index doesn't rise from 656 nm to 486, where it is 3.69 and 1.82, so it has no Abbe number.", "Sunlight (AM1.5G) offers 25.7 mA/cm² above the band gap of 1.59 eV, of which a film 500 nm thick on a mirror, with no reflection at its front, absorbs 23.6. With only the radiative loss of a perfect absorber with that gap, the film's efficiency would be 28.0%.", "The shift exceeds the gap that it corrects, so the strength of the absorption near the edge is uncertain. In a magnet one shift for all transitions is crude, and those within an ion's own shell, which colour many such crystals, are missing. r²SCAN+rVV10 misplaces the f levels of Eu, so the transitions from or to them are unreliable.", "The remaining notes are on the crystal's structure and ground state.", "Another structure of this formula, one built by analogy with a form of Sr₂GeSe₄, in space group Ama2, lies 10 meV per atom below the crystal."], "on_the_method": {"known_error": "Our tests don't cover a spectrum that fails its checks."}}, "run_times": {"this_property": ["HSE06 single point with band energies (14 atoms, 3×3×3 k-mesh, bands at 9 k-points, spin-polarised): 3.3 min on 16 vCPUs (AMD EPYC).", "r²SCAN+rVV10 single point with independent-particle optics, 2 runs (14 atoms, 120 k-points, spin-polarised): 2.8 min (1 k-point for the optics, 67 empty bands) and 34 min (117 empty bands) on 16 vCPUs (AMD EPYC).", "Together these used 11 vCPU-hours."]}}